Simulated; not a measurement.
{"formula": "Mn2Al3", "space_group": "P4_132", "property": "vacancy", "of": {"defect": "Mn vacancy", "charge": 0}, "method": {"name": "r²SCAN supercell, relaxed in a fixed cell", "program": "dft", "known_error": "In 25 pure metals the vacancy's energy was 0.3 eV from the measured one on average and up to 1.1 eV off; no alloy or metallic compound was checked, and of magnetic compounds only two oxides, whose O vacancies were 0.3 and 0.9 eV too high."}, "notes": ["It is in an antiferromagnetic supercell of 80 atoms that repeats every 11.3 Å.", "In the compound the chemical potential of Mn is at most its element's, and wherever it is lower, the vacancy costs less by as much.", "The remaining notes are on the crystal's structure and ground state.", "r²SCAN can give a metal moments that are too large, or that the real one lacks, and can choose the wrong order."], "caution": "The crystal's structure or ground state is in some doubt; see the notes after the results.", "values": {"formation_energy_with_its_atom_put_in_its_element_eV": 0.91, "the_same_with_no_atom_moved_eV": 1.22, "element_as": "antiferromagnetic δ-Mn (space group Im-3m, lower in r²SCAN than its usual form)", "change_of_net_moment_muB": 3.3}, "structure": {"cell": {"a": 6.538}, "sites": [["Mn", "8c", 0.0638, 0.0638, 0.0638], ["Al", "12d", 0.125, 0.2011, 0.4511]], "relaxed_in": "r²SCAN", "starting_structure": "a calculated one from the Materials Project"}, "ground_state": {"method": "r²SCAN", "program": "dft", "energy_above_hull_meV_per_atom": 92, "magnetic_order": "antiferromagnetic"}, "notes_on_the_results": {"notes": ["A magnetic order or a slight distortion makes its Mn atoms unlike, and this is the cheapest that was calculated.", "Relaxing moves the nearest atoms: 3 Mn by 0.23 to 0.35 Å inwards; 9 Al by between 0.02 Å inwards and 0.13 Å outwards.", "A learned potential (PET-OMat) gave DFT its first guesses, and found no other low minimum by pushing the atoms around this vacancy. From the undistorted crystal, DFT reached the same energy. Also relaxed: another Mn, 0.12 eV higher (its largest move is Mn's 0.35 Å).", "The remaining notes are on the crystal's structure and ground state.", "In its magnetic order, a distortion strains the crystal by up to 0.9% and shifts atoms by up to 0.04 Å, which is averaged out in the structure that is given."]}, "run_times": {"this_property": ["The learned potential PET-OMat, relaxations of a supercell with a vacancy (79 atoms, 2 defect positions): 47 s on 16 vCPUs (AMD EPYC).", "r²SCAN relaxation in a fixed cell, 5 runs (16 k-points, spin-polarised): from 1.9 min (80 atoms, 4 steps) to 3.2 min (79 atoms, 5 steps) on 16 vCPUs (AMD EPYC), summing to 13 min.", "r²SCAN single point, 6 runs (spin-polarised): from 19 s (40 atoms, 32 k-points) to 8.0 min (79 atoms, 5×5×5 k-mesh) on 16 vCPUs (AMD EPYC), summing to 20 min.", "Together these used 9.1 vCPU-hours.", "Its runs, timed or not, include those on the perfect crystal, but not any shared ones behind its element's energy."]}}